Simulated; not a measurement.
{"formula": "C16H24Br4N2Zn", "space_group": "P1", "property": "relaxed structure and formation energy", "method": {"name": "r²SCAN+rVV10", "program": "dft", "known_error": "On molecular and organic crystals with hydrogen in our tests, none with a Hubbard U, it put 14 formation energies 0.1 eV per atom below their measured enthalpies, and made volumes 5% too small, on average. Its competing phases and elements may have used any of our builds. Put on one zero, their energies agreed within 0.13 meV per atom in nine of ten, but about one magnetic run in fifty ended in another state."}, "notes": ["The hull is built from a list of measured and predicted phases of these elements, in the same method. Most of those were relaxed by a learned potential and then loosely by DFT, which in a few left the potential's cell as it was.", "The formation energy leaves out zero-point energy, which matters with so much hydrogen, and in our tests those of compounds rich in N–H bonds lay 0.06 to 0.19 eV per atom below their measured enthalpies.", "The cohesive energy is relative to free atoms, and not to free molecules.", "An organic compound can lie far above the hull and still keep, since its bonds change only over high barriers.", "The groups are judged by their atoms' distances, and leave out bonds to metals.", "A label such as N1 counts that element's sites, in the structure's order.", "The formation energy is relative to N₂ molecules, H₂ molecules, hcp Zn, graphite and solid Br₂.", "Our list of phases has no other structure of this formula, so none was compared.", "In a crystal of molecules, the gap in r²SCAN+rVV10 was typically 35 to 45% narrower than by G₀W₀ in our tests."], "structure": {"cell": {"a": 7.2, "b": 8.933, "c": 9.086, "alpha": 101.66, "beta": 113.76, "gamma": 95.59}, "sites": [["N", "1a", 0.0039, -0.0063, 0.0007], ["N", "1a", 0.4192, 0.812, 0.7784], ["H", "1a", 0.0525, 0.6806, 0.023], ["H", "1a", 0.0253, 0.1186, 0.5401], ["H", "1a", 0.0784, 0.1659, 0.8312], ["H", "1a", 0.1192, 0.3451, 0.2611], ["H", "1a", 0.1367, 0.5286, 0.7482], ["H", "1a", 0.2287, 0.2634, 0.5598], ["H", "1a", 0.2422, 0.3189, 0.0122], ["H", "1a", 0.3386, 0.516, 0.6844], ["H", "1a", 0.3735, 0.4863, 0.8811], ["H", "1a", 0.3677, 0.019, 0.5952], ["H", "1a", 0.3844, 0.7589, 0.6557], ["H", "1a", 0.3994, 1.0021, 0.294], ["H", "1a", 0.4119, 0.7211, 0.1135], ["H", "1a", 0.5443, 0.1765, 0.7647], ["H", "1a", 0.5673, 0.1674, 0.0376], ["H", "1a", 0.5801, 0.158, 0.3024], ["H", "1a", 0.6322, 1.016, 0.6811], ["H", "1a", 0.6575, 0.9869, 0.3599], ["H", "1a", 0.837, 0.6666, 0.0677], ["H", "1a", 0.815, 0.7018, 0.8751], ["H", "1a", 0.9841, 0.9424, 0.8816], ["H", "1a", 0.9716, 0.2911, 0.4758], ["H", "1a", 0.9744, 0.3153, 0.9125], ["H", "1a", 0.9663, 0.8893, 0.3202], ["Zn", "1a", 0.6445, 0.5833, 0.4518], ["C", "1a", -0.0073, 0.9648, 0.2479], ["C", "1a", 0.0452, 0.1268, 0.3125], ["C", "1a", 0.0572, 0.1511, 0.057], ["C", "1a", 0.0779, 0.219, 0.2146], ["C", "1a", 0.0679, 0.2029, 0.482], ["C", "1a", 0.0896, 0.2417, 0.9459], ["C", "1a", 0.3052, 0.5529, 0.7914], ["C", "1a", 0.3877, 0.7218, 0.872], ["C", "1a", 0.4294, 0.7928, 0.035], ["C", "1a", 0.4817, 0.9687, 0.8317], ["C", "1a", 0.4933, 0.9544, 0.0975], ["C", "1a", 0.5081, 0.0507, 0.7125], ["C", "1a", 0.5174, 0.0417, 0.9924], ["C", "1a", 0.5355, 0.0317, 0.2723], ["C", "1a", 0.9134, 0.7277, 0.0087], ["C", "1a", 0.9707, 0.8978, 0.0893], ["Br", "1a", 0.3126, 0.6603, 0.3799], ["Br", "1a", 0.6818, 0.4693, 0.206], ["Br", "1a", 0.68, 0.4058, 0.6218], ["Br", "1a", 0.9091, 0.8242, 0.6062]], "relaxed_in": "r²SCAN+rVV10", "before_relaxation": {"source": "a measured one from the Crystallography Open Database", "space_group": "P1", "cell": {"a": 7.363, "b": 9.031, "c": 9.185, "alpha": 101.74, "beta": 110.78, "gamma": 96.32}, "sites": [["N", "1a", 0, 0, 0], ["N", "1a", 0.4111, 0.8041, 0.7804], ["H", "1a", 0.0377, 0.6913, 0.0797], ["H", "1a", 0.0604, 0.137, 0.535], ["H", "1a", 0.0688, 0.2052, 0.8579], ["H", "1a", 0.1065, 0.3245, 0.2539], ["H", "1a", 0.1715, 0.5215, 0.767], ["H", "1a", 0.2097, 0.2744, 0.5343], ["H", "1a", 0.2111, 0.3288, 0.0161], ["H", "1a", 0.3503, 0.5162, 0.7124], ["H", "1a", 0.3727, 0.4936, 0.8823], ["H", "1a", 0.377, 0.0252, 0.622], ["H", "1a", 0.3871, 0.7587, 0.6818], ["H", "1a", 0.4159, 0.9969, 0.2876], ["H", "1a", 0.42, 0.7286, 0.1066], ["H", "1a", 0.5536, 0.1463, 0.7611], ["H", "1a", 0.5554, 0.1343, 0.0239], ["H", "1a", 0.5664, 0.1328, 0.2858], ["H", "1a", 0.5937, 0.9953, 0.6691], ["H", "1a", 0.6404, 0.9878, 0.3368], ["H", "1a", 0.8124, 0.6942, 0.0362], ["H", "1a", 0.9073, 0.7117, 0.9109], ["H", "1a", 0.9801, 0.96, 0.9009], ["H", "1a", 0.983, 0.2778, 0.4759], ["H", "1a", 0.9832, 0.3279, 0.9477], ["H", "1a", 0.9902, 0.9129, 0.3178], ["Zn", "1a", 0.6543, 0.5688, 0.4481], ["C", "1a", 0.0048, 0.9753, 0.2521], ["C", "1a", 0.0503, 0.1343, 0.3123], ["C", "1a", 0.0513, 0.158, 0.0594], ["C", "1a", 0.0732, 0.2177, 0.2139], ["C", "1a", 0.0783, 0.2128, 0.479], ["C", "1a", 0.0813, 0.2648, 0.962], ["C", "1a", 0.3133, 0.5468, 0.803], ["C", "1a", 0.3833, 0.7177, 0.8747], ["C", "1a", 0.4307, 0.788, 0.0373], ["C", "1a", 0.4742, 0.9576, 0.8293], ["C", "1a", 0.4937, 0.9469, 0.0946], ["C", "1a", 0.5023, 0.0388, 0.71], ["C", "1a", 0.5135, 0.0276, 0.9875], ["C", "1a", 0.5323, 0.0228, 0.2667], ["C", "1a", 0.9303, 0.7357, 0.0234], ["C", "1a", 0.9803, 0.9069, 0.0913], ["Br", "1a", 0.3222, 0.6269, 0.387], ["Br", "1a", 0.6815, 0.4526, 0.1995], ["Br", "1a", 0.6933, 0.401, 0.6228], ["Br", "1a", 0.8958, 0.8091, 0.5803]]}}, "values": {"formation_energy_eV_per_atom": -0.243, "energy_above_hull_meV_per_atom": 84, "cohesive_energy_eV_per_atom": 4.43, "band_gap_eV": 3.33, "gap_is_direct": false, "least_direct_gap_eV": 3.37, "density_g_per_cm3": 2.04, "volume_Å3_per_atom": 10.92, "magnetic_order": "none", "covalent_groups_of_non_metals_per_formula_unit": {"C8H12N": 2}, "dimensions_of_bonding": 0, "is_polar": true, "nearest_neighbours_Å": {"N–H": 1.03, "H–C": 1.08, "N–C": 1.35, "C–C": 1.38, "H–Br": 2.3, "Zn–Br": 2.39}, "neighbours": {"N1 and N2": "1 H at 1.03 Å and 2 C at 1.35 Å (C–N–C 124°)", "H1, H2, H3, H4, H5, H6, H7, H8, H9, H10, H12, H13, H14, H15, H16, H17, H18, H19, H20, H22, H23 and H24": "1 C at 1.08 to 1.10 Å", "H11 and H21": "1 N at 1.03 Å, facing 1 Br at 2.30 to 2.32 Å (N–H···Br 175°)", "Zn": "4 Br (2 at 2.39, 1 at 2.42 and 1 at 2.46 Å) [ZnBr₄ tetrahedron]", "C1, C4, C9 and C13": "1 H at 1.08 Å and 2 C at 1.38 to 1.40 Å (C–C–C 120 to 121°)", "C2 and C11": "3 C at 1.40 to 1.49 Å", "C3, C8, C10 and C16": "1 N at 1.35 Å and 2 C at 1.38 to 1.49 Å", "C5, C6, C7, C12, C14 and C15": "3 H at 1.09 to 1.10 Å and 1 C at 1.48 to 1.49 Å", "Br1 and Br4": "1 H at 2.30 to 2.32 Å (bonded to another atom) and 1 Zn at 2.42 to 2.46 Å", "Br2 and Br3": "1 Zn at 2.39 Å"}, "lowest_mixture_of_other_formulas": [{"formula": "CH4", "space_group": "I-43m", "share_of_atoms": 0.425, "formation_energy_eV_per_atom": -0.258, "structure_is_from": "the Materials Project"}, {"formula": "NH4Br", "space_group": "P-43m", "share_of_atoms": 0.255, "formation_energy_eV_per_atom": -0.6, "structure_is_from": "the Materials Project"}, {"formula": "C", "share_of_atoms": 0.255}, {"formula": "ZnBr2", "space_group": "I4_1/acd", "share_of_atoms": 0.064, "formation_energy_eV_per_atom": -1.011, "structure_is_from": "the Materials Project"}], "energy_above_that_mixture_meV_per_atom": 84}, "measured": ["Measured at an unlisted temperature: a = 7.363 Å, b = 9.031 Å, c = 9.185 Å, α = 101.74°, β = 110.78° and γ = 96.32° (Ali et al., Acta Crystallographica E, 2012; COD 2236560). The relaxed volume is 6.3% smaller. In the measured cell, the relaxed fractional coordinates put every atom but H within 0.30 Å of its measured place, and every H within 0.62 Å. A measured place of H is often rough, above all where it was found with X-rays, which hardly see H and put it too near the atom that it is bonded to. One C atom's 3 nearest C in the measured crystal lie at a mean of 1.40 Å, and in the relaxed one the same atoms lie at a mean of 1.43 Å. Either the calculation or the measurement may be at fault, since published coordinates are often much less sure than the cell.", "Measured: volume 11.66 Å³/atom (293 K, diffraction)."], "notes_on_the_results": {"notes": ["DFT reaches this structure both by itself and after a learned potential has taken the relaxation's first steps. No distortion of lower symmetry was looked for, except any that an order of spins or orbitals brings, so the crystal may be unstable against one.", "Its volume ends 6% smaller than in the measured structure from which it began. The calculation leaves out thermal and zero-point expansion.", "The strongest bonds, judged by their lengths, form separate C₈H₁₂N and ZnBr₄ groups, and the shortest contact between those is H–H at 2.21 Å. That joins two of one kind of part, and not parts of different kinds. Between atoms other than H it is C–C at 3.28 Å.", "No moments survive from a start with parallel spins.", "The band gap is indirect, from the zone-boundary point k = (0, 0.5, 0) to the zone-boundary point k = (0.5, 0, −0.5). The least direct gap lies at the zone-boundary point k = (0, 0, 0.5). Here k is in the reciprocal axes of the conventional cell."]}, "run_times": {"relaxation_and_ground_state": ["The learned potential PET-MAD, first guess at the structure, which DFT may not use (47 atoms): 37 s on 4 vCPUs (AMD EPYC).", "r²SCAN+rVV10 single point, 2 runs (47 atoms, 18 k-points, spin-polarised): 15 s each on 16 vCPUs.", "r²SCAN+rVV10 relaxation, 3 runs (47 atoms): from 26 s (12 k-points, 12 steps) to 52 s (80 k-points, 2 steps) on 16 vCPUs, summing to 2.0 min.", "r²SCAN+rVV10 single point with band energies, 3 runs (47 atoms, 24 k-points): from 12 s (bands at 37 k-points) to 19 s (bands at 85 k-points) on 16 vCPUs (AMD EPYC), summing to 43 s.", "Together these used 53 vCPU-minutes."]}}